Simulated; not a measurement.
{"formula": "RbAlSiO4", "space_group": "P6_3", "property": "Bader charges", "method": {"name": "r²SCAN, with Bader's analysis of the density", "program": "our DFT code", "known_error": "In our tests on over 100 crystals, our DFT code's and VASP's mean charges of an element differed by 0.01 e in the median, and by about 0.3 e at most, in perchlorates, where our DFT code's match a calculation with all the electrons."}, "notes": ["A Bader charge is not an oxidation state: in a salt it's usually smaller, and in an alloy it also counts how the atoms share the space.", "Our own script averages the atoms' charges, and gives any maximum of the density on a bond between two like atoms of a non-metal or metalloid to those atoms.", "The remaining notes are on the crystal's structure and ground state.", "The gap in r²SCAN is typically 20 to 30% too narrow, by our tests."], "structure": {"cell": {"a": 5.266, "c": 8.813}, "sites": [["Rb", "2a", 0, 0, 0], ["Al", "2b", "1/3", "2/3", 0.1913], ["Si", "2b", "1/3", "2/3", 0.8098], ["O", "2b", "1/3", "2/3", 0.9937], ["O", "6c", 0.0141, 0.6021, 0.7515]], "relaxed_in": "r²SCAN", "starting_structure": "a calculated one from the Open Quantum Materials Database"}, "values": {"mean_charges_e": {"Rb": 0.88, "Al": 2.58, "Si": 3.34, "O": -1.7}, "mean_basin_volumes_Å3": {"Rb": 25.1, "Al": 3.5, "Si": 2.7, "O": 18.1}}, "ground_state": {"method": "r²SCAN", "program": "our DFT code", "energy_above_hull_meV_per_atom": 0, "magnetic_order": "none"}, "notes_on_the_results": {"notes": ["The basins leave out 2% of the cell, where the density is under 0.001 electrons per bohr³."]}, "run_times": {"this_property": ["Our DFT code, r²SCAN single point with Bader charges (14 atoms, 245 k-points): 28 s on 4 vCPUs (Intel Xeon)."]}}